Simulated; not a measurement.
{"formula": "SrCO3", "space_group": "R-3c", "property": "relaxed structure and formation energy", "method": {"name": "r²SCAN", "program": "dft", "known_error": "On oxides and halides in our tests, it missed measured formation enthalpies by 0.07 eV per atom and volumes by 1% on average. Its competing phases and elements may have used any of our builds. Put on one zero, their energies agreed within 0.13 meV per atom in nine of ten, but about one magnetic run in fifty ended in another state."}, "notes": ["A learned potential took the relaxation's first steps, and DFT finished it. No distortion of lower symmetry was looked for, except any that an order of spins or orbitals brings, so the crystal may be unstable against one.", "The hull is built from a list of measured and predicted phases of these elements, in the same method. Most of those were relaxed by a learned potential and then loosely by DFT, which in a few left the potential's cell as it was.", "The gap in r²SCAN is typically 20 to 30% too narrow, by our tests."], "structure": {"cell": {"a": 5.205, "c": 18.419}, "sites": [["Sr", "6b", 0, 0, 0], ["C", "6a", 0, 0, 0.25], ["O", "18e", 0.2473, 0, 0.25]], "relaxed_in": "r²SCAN", "before_relaxation": {"source": "a calculated one from the Materials Project", "space_group": "R-3c", "cell": {"a": 5.258, "c": 18.644}, "sites": [["Sr", "6b", 0, 0, 0], ["C", "6a", 0, 0, 0.25], ["O", "18e", 0.2474, 0, 0.25]]}}, "values": {"formation_energy_eV_per_atom": -2.411, "energy_above_hull_meV_per_atom": 53, "cohesive_energy_eV_per_atom": 6.0, "band_gap_eV": 5.34, "gap_is_direct": false, "least_direct_gap_eV": 5.47, "density_g_per_cm3": 3.4, "volume_Å3_per_atom": 14.4, "magnetic_order": "none", "dimensions_of_bonding": 3, "is_polar": false, "nearest_neighbours_Å": {"C–O": 1.29, "Sr–O": 2.52}, "neighbours": {"Sr": "6 O at 2.52 Å [SrO₆ octahedron, angles 87 to 93°]", "C": "3 O at 1.29 Å", "O": "1 C at 1.29 Å and 2 Sr at 2.52 Å"}, "lowest_mixture_of_other_formulas": [{"formula": "CO2", "space_group": "Pa-3", "share_of_atoms": 0.6, "formation_energy_eV_per_atom": -1.365, "structure_is_from": "the Materials Project"}, {"formula": "SrO", "space_group": "Fm-3m", "share_of_atoms": 0.4, "formation_energy_eV_per_atom": -2.976, "structure_is_from": "the Materials Project"}], "energy_above_that_mixture_meV_per_atom": -402}, "measured": ["Measured on SrCO3 (strontianite, Pnma): density 3.7 g/cm³ (298 K).", "Measured on SrCO3 (strontianite, Pnma): density 3.72 g/cm³ (specific gravity).", "Measured on SrCO3 (Pnma): density 3.7 g/cm³ (288 to 298 K).", "Measured on SrCO3 (strontianite, Pnma): formation enthalpy -1218 kJ/mol, or -2.525 eV/atom (298 K).", "Measured on SrCO3 (strontianite, Pnma): formation enthalpy -291.9 kcal/mol (298 K).", "Measured on SrCO3 (Pnma): formation enthalpy -1220.1 kJ/mol (298 K).", "Measured on SrCO3 (Pnma): volume 12.95 Å³/atom (diffraction).", "Measured on SrCO3 (Pnma): volume 12.84 Å³/atom (diffraction)."], "notes_on_the_results": {"notes": ["Through its 6 O, Sr shares corners with 6 Sr (Sr–O–Sr 117°) and 6 C. Through its 3 O, C shares corners with 6 Sr.", "The formation energy is relative to fcc Sr (ferromagnetic in r²SCAN, unlike the real metal; the moments lower that metal by about 8 meV per Sr atom), graphite and O₂ molecules.", "The crystal lies 53 meV per atom above another structure of this formula, a measured one (COD 9008198) in space group Pnma. That structure has a formation energy of −2.464 eV per atom and 12.9 Å³ per atom, and is listed with 20 atoms in its primitive cell. On its own mesh of k-points, that structure's gap is 5.1 eV in r²SCAN.", "No moments survive from a start with parallel spins.", "The band gap is indirect, from the zone-boundary point k = (0, 0.5, 1) to Γ. The least direct gap lies at Γ. Here k is in the reciprocal axes of the conventional cell."]}, "run_times": {"relaxation_and_ground_state": ["The learned potential PET-MAD, first guess at the structure, which DFT may not use (10 atoms): 11 s on 4 vCPUs (AMD EPYC).", "r²SCAN single point, 2 runs (10 atoms): 7 s (245 k-points) and 8 s (108 k-points, spin-polarised) on 4 vCPUs (Intel Xeon).", "r²SCAN relaxation (10 atoms, 108 k-points, 5 steps): 10 s on 4 vCPUs (Intel Xeon).", "r²SCAN single point with band energies, 2 runs (10 atoms, 108 k-points): 8 s (bands at 9 k-points) and 10 s (bands at 61 k-points) on 4 vCPUs (Intel Xeon).", "Together these used 3.6 vCPU-minutes."]}}